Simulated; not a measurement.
{"formula": "K2Zn3RuF12", "space_group": "R-3m", "property": "refractive index and optical absorption", "method": {"name": "r²SCAN by independent particles, moved to HSE06's gap, without excitons, local fields, phonons or spin–orbit coupling", "program": "dft", "known_error": "We have no test on magnets, and in our tests on 54 other crystals with direct gaps over 1.2 eV, it missed the refractive index measured below the gap by 3% on average."}, "notes": ["The onsets share the error of HSE06's gap. In our one test on a magnet of a 4d or 5d metal HSE06's gap was about 2 eV wider than the measured one, and in 44 magnetic insulators of 3d metals it missed by 0.7 eV on average.", "Coordinates of k are in the reciprocal axes of the conventional cell.", "The remaining notes are on the crystal's structure and ground state.", "r²SCAN can choose the wrong magnetic order, or give one to a crystal that really has none."], "caution": "Some of these results are doubtful; see the notes after them.", "values": {"refractive_index_at_long_wavelengths": 1.49, "electronic_permittivity": 2.21, "refractive_index_at_589_nm": 1.51, "refractive_index_at_589_nm_by_polarisation": {"across c": 1.5, "along c": 1.51}, "birefringence_at_long_wavelengths": 0.004, "birefringence_at_589_nm": 0.009, "abbe_number": null, "onset_of_direct_absorption_at_1_per_μm_eV": 2.63, "onset_above_band_gap_eV": 0.03, "onset_of_direct_absorption_at_10_per_μm_eV": 4.98, "direct_absorption_at_589_nm_per_μm": 0, "efficiency_of_an_ideal_solar_cell_0.5_μm_thick_by_direct_absorption_percent": 2.0}, "structure": {"cell": {"a": 7.216, "c": 18.73}, "sites": [["K", "6c", 0, 0, 0.4072], ["Zn", "9d", 0.5, 0, 0.5], ["Ru", "3a", 0, 0, 0], ["F", "18h", 0.1299, 0.8701, 0.9449], ["F", "18h", 0.1353, 0.8647, 0.19]], "relaxed_in": "r²SCAN", "starting_structure": "a calculated one from the Alexandria database"}, "ground_state": {"method": "r²SCAN", "program": "dft", "energy_above_hull_meV_per_atom": 71, "magnetic_order": "ferromagnetic", "kind_of_order_is_decided_in_this_method": false}, "notes_on_the_results": {"notes": ["Every transition is moved up by 1.83 eV, which makes the least direct gap 2.63 eV, as in HSE06. The band gap in HSE06 is 2.59 eV, and without phonons nothing is absorbed between the two.", "The transition across r²SCAN's least direct gap, at the zone-boundary point k = (0, 0.5, 1), is forbidden or nearly so: its Kane energy 2|p|²/m is under 0.01 eV. No transition at that point up to 3.0 eV higher has a mean Kane energy of 1 eV.", "Some polarisation reaches 1 per μm at 2.63 eV, and each has done so by 4.04 eV. But they don't all reach it at once until 4.19 eV. By axis, it is first reached at 4.04 eV across c and 2.63 eV along c.", "Up to 10 eV, the mean ε₂, smoothed by 0.1 eV, has 6 peaks, of which the lowest in energy and the most prominent are 0.69 at 5.1 eV, 1.3 at 6.9 eV, 0.98 at 7.5 eV and 1.5 at 9.2 eV.", "The mean index rises by 0.0244 from 656 to 486 nm, for an Abbe number of 20.7, which doesn't count, since the crystal absorbs at or near those wavelengths.", "Sunlight (AM1.5G) offers 5.1 mA/cm² above the band gap of 2.59 eV, of which a film 500 nm thick on a mirror, with no reflection at its front, absorbs 1.0. With only the radiative loss of a perfect absorber with that gap, a film's efficiency would be 2.0%. That is as uncertain as the absorption near the edge.", "The shift exceeds the gap that it corrects, so the strength of the absorption near the edge is uncertain. Where that absorption is strong, the index is uncertain too, even at long wavelengths. In a magnet one shift for all transitions is crude, and those within an ion's own shell, which colour many such crystals, are missing.", "The remaining notes are on the crystal's structure and ground state.", "The magnetic order is undecided, since the lowest states are too close to rank with confidence. The spins lie 7.2 Å or more apart and hardly couple, so they would be paramagnetic at all but the lowest temperatures.", "Without a U, the gap in r²SCAN of a compound with moments on an open d shell can be several times too narrow.", "The ground state leaves out spin–orbit coupling, which is strong on Ru, and can change or remove the moments, and with them the order and any gap."]}, "run_times": {"this_property": ["HSE06 single point with band energies (18 atoms, 3×3×3 k-mesh, bands at 4 k-points, spin-polarised): 58 s on 16 vCPUs (Intel Xeon).", "r²SCAN single point with independent-particle optics (18 atoms, 150 k-points, 142 bands, k·p interpolation between the k-points, spin-polarised): 50 s on 16 vCPUs (Intel Xeon).", "r²SCAN single point with independent-particle optics (18 atoms, 150 k-points, 1 k-point for the optics, 29 empty bands, spin-polarised): 39 s on 16 vCPUs (Intel Xeon).", "Together these used 39 vCPU-minutes."]}}